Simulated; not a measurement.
{"formula": "Sr2PbCl6", "space_group": "P4_2/mnm", "property": "band gap", "method": {"name": "HSE06, without phonons or spin–orbit coupling, but for the values that name the coupling", "program": "dft", "known_error": "In our tests on ten halides of Tl or Pb, HSE06 without spin–orbit coupling missed the measured gap by 0.3 eV on average, either way."}, "notes": ["The change that spin–orbit coupling makes to the gap is from HSE06 made self-consistent with it.", "In our tests on five halides of Tl or Pb, HSE06's gap with the coupling was 0.4 to 1.0 eV narrower than the measured one."], "values": {"band_gap_eV": 5.58, "gap_type": "direct", "valence_top_at": "R", "conduction_bottom_at": "R", "least_direct_gap_eV": 5.58, "band_gap_with_spin_orbit_eV": 4.65, "least_direct_gap_with_spin_orbit_eV": 4.65}, "structure": {"cell": {"a": 6.668, "c": 13.355}, "sites": [["Sr", "4e", 0, 0, 0.3332], ["Pb", "2a", 0, 0, 0], ["Cl", "4f", 0.3049, 0.3049, 0], ["Cl", "8j", 0.3046, 0.3046, 0.333]], "relaxed_in": "r²SCAN+rVV10", "starting_structure": "a calculated one from the Alexandria database"}, "ground_state": {"method": "r²SCAN+rVV10", "program": "dft", "energy_above_hull_meV_per_atom": 82, "band_gap_eV": 4.98, "band_gap_with_spin_orbit_eV": 4.05, "magnetic_order": "none"}, "run_times": {"this_property": ["HSE06 single point with band energies, 2 runs (18 atoms, 8 k-points): 15 s (bands at 1 k-point) and 30 s (bands at 6 k-points) on 16 vCPUs (Intel Xeon).", "HSE06+SOC single point with band energies (18 atoms, 8 k-points, bands at 1 k-point): 44 s on 32 vCPUs (Intel Xeon).", "Together these used 35 vCPU-minutes."]}}